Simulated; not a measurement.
{"series": "A radical breaks one of a surface atom's bonds (the etchant: H; the atom's end groups: F₃; the atom's bonds to the solid: 1; the atom that the radical attacks: the reacting one; the earlier steps: 1 × HF; the kind of bond: one to the solid)", "what_changes": "the surface and its site", "about": "These values are gathered from the members' own records, and the series may have further members that aren't given here. A pair of members is compared in the methods that have both. The methods disagree on it if two put it in opposite orders, each by more than any stated margin, and it's otherwise too close to tell if one is within that margin. Signs are counted likewise. A percentage is null where the mean size is within the margin. Agreement between methods doesn't show that they're right.", "quantities": [{"quantity": "the barrier from the lowest earlier minimum on the surface to the saddle, in eV", "methods_and_checks": ["Plane-wave PAW DFT on slabs in VASP 6.6.1, with no zero-point terms. A learned potential proposed the structures, r²SCAN+rVV10 converged them, and any other method is a single point on those. For five abstractions of H from silanes and germane by H or Br atoms in the gas, whose measured activation energies are 0.03 to 0.22 eV, r²SCAN+rVV10 and HSE06-D3(BJ) gave no barrier, and CCSD(T) on r²SCAN+rVV10's paths was 67% too low, so all missed our mark. The highest step of one atom's removal didn't predict the measured activation energies of eight whole etches of Si and SiO₂, and missed our mark. Three of those, all by halogens or their atoms, had a stage for which no path to a stable product was found, and the other five were off by 0.8 eV on average (about 80%). These checks, and any counts of repeated searches, are from calculations in our DFT code, another code. The quickest 26 of 28 steps that were searched afresh in both codes had the same sort of outcome, though in one a search found only a part of the path. Their r²SCAN+rVV10 barriers and other energies differed by a mean 0.018 eV (under 2%), and by at most 0.05 eV but for two reaction energies (0.13 and 0.28 eV), whose searches probably found different products. The other 2 weren't compared. RPBE has no dispersion term, so can put a state that dispersion binds, as it does a large adsorbed molecule, far too high. The methods' agreement is therefore also counted without it. A value “on a cluster” is a hybrid's on the slab, corrected to the named method on a cluster that is cut from it, and so isn't independent of that hybrid's."], "members": [{"member": "α-quartz SiO₂(0001) with 9.7 F per nm²; site 1; (*O)SiF₃; bond to *O (a back bond)", "note": "Its own record lists a doubt.", "r²SCAN+rVV10": 2.08, "CCSD(T) on a cluster": 2.81, "HSE06-D3(BJ)": 2.47, "rev-vdW-DF2": 1.69, "RPBE": 1.86, "ωB97M-V on a cluster": 2.57}, {"member": "α-quartz SiO₂(0001) with 9.7 geminal silanols per nm²; site 1; (*O)SiF₃; bond to *O (a back bond)", "note": "Its own record lists a doubt.", "r²SCAN+rVV10": 1.81, "HSE06-D3(BJ)": 1.87, "rev-vdW-DF2": 1.52, "RPBE": 1.22}], "agreement": {"margin": 0.03, "all methods but CCSD(T) on a cluster and RPBE and ωB97M-V on a cluster": {"on_each_member's_sign": {"agree": 2, "disagree": 0}, "on_each_pair's_order": {"agree": 1, "disagree": 0}}, "all methods": {"on_each_member's_sign": {"agree": 2, "disagree": 0}, "on_each_pair's_order": {"agree": 1, "disagree": 0}}, "HSE06-D3(BJ) against r²SCAN+rVV10": {"on_each_member's_sign": {"agree": 2, "disagree": 0}, "on_each_pair's_order": {"agree": 1, "disagree": 0}, "mean_difference": 0.225, "mean_absolute_difference_as_percent_of_the_mean_size": 11.6, "mean_absolute_difference_in_changes_between_members_as_percent_of_their_mean_size": 122.2}, "rev-vdW-DF2 against r²SCAN+rVV10": {"on_each_member's_sign": {"agree": 2, "disagree": 0}, "on_each_pair's_order": {"agree": 1, "disagree": 0}, "mean_difference": -0.34, "mean_absolute_difference_as_percent_of_the_mean_size": 17.5, "mean_absolute_difference_in_changes_between_members_as_percent_of_their_mean_size": 37.0}, "RPBE against r²SCAN+rVV10": {"on_each_member's_sign": {"agree": 2, "disagree": 0}, "on_each_pair's_order": {"agree": 1, "disagree": 0}, "mean_difference": -0.405, "mean_absolute_difference_as_percent_of_the_mean_size": 20.8, "mean_absolute_difference_in_changes_between_members_as_percent_of_their_mean_size": 137.0}}}, {"quantity": "the largest rise on the whole way from the reactants to the products, any desorption included, in eV", "methods_and_checks": ["Plane-wave PAW DFT on slabs in VASP 6.6.1, with no zero-point terms. A learned potential proposed the structures, r²SCAN+rVV10 converged them, and any other method is a single point on those. For five abstractions of H from silanes and germane by H or Br atoms in the gas, whose measured activation energies are 0.03 to 0.22 eV, r²SCAN+rVV10 and HSE06-D3(BJ) gave no barrier, and CCSD(T) on r²SCAN+rVV10's paths was 67% too low, so all missed our mark. The highest step of one atom's removal didn't predict the measured activation energies of eight whole etches of Si and SiO₂, and missed our mark. Three of those, all by halogens or their atoms, had a stage for which no path to a stable product was found, and the other five were off by 0.8 eV on average (about 80%). These checks, and any counts of repeated searches, are from calculations in our DFT code, another code. The quickest 26 of 28 steps that were searched afresh in both codes had the same sort of outcome, though in one a search found only a part of the path. Their r²SCAN+rVV10 barriers and other energies differed by a mean 0.018 eV (under 2%), and by at most 0.05 eV but for two reaction energies (0.13 and 0.28 eV), whose searches probably found different products. The other 2 weren't compared. RPBE has no dispersion term, so can put a state that dispersion binds, as it does a large adsorbed molecule, far too high. The methods' agreement is therefore also counted without it. A value “on a cluster” is a hybrid's on the slab, corrected to the named method on a cluster that is cut from it, and so isn't independent of that hybrid's."], "members": [{"member": "α-quartz SiO₂(0001) with 9.7 F per nm²; site 1; (*O)SiF₃; bond to *O (a back bond)", "note": "Its own record lists a doubt.", "r²SCAN+rVV10": 2.13, "CCSD(T) on a cluster": 2.81, "HSE06-D3(BJ)": 2.47, "rev-vdW-DF2": 1.8, "RPBE": 1.89, "ωB97M-V on a cluster": 2.6}, {"member": "α-quartz SiO₂(0001) with 9.7 geminal silanols per nm²; site 1; (*O)SiF₃; bond to *O (a back bond)", "note": "Its own record lists a doubt.", "r²SCAN+rVV10": 2.19, "HSE06-D3(BJ)": 2.12, "rev-vdW-DF2": 1.8, "RPBE": 1.28}], "agreement": {"margin": 0.03, "all methods but CCSD(T) on a cluster and RPBE and ωB97M-V on a cluster": {"on_each_member's_sign": {"agree": 2, "disagree": 0}, "on_each_pair's_order": {"agree": 0, "disagree": 1}}, "all methods": {"on_each_member's_sign": {"agree": 2, "disagree": 0}, "on_each_pair's_order": {"agree": 0, "disagree": 1}}, "HSE06-D3(BJ) against r²SCAN+rVV10": {"on_each_member's_sign": {"agree": 2, "disagree": 0}, "on_each_pair's_order": {"agree": 0, "disagree": 1}, "mean_difference": 0.135, "mean_absolute_difference_as_percent_of_the_mean_size": 9.5, "mean_absolute_difference_in_changes_between_members_as_percent_of_their_mean_size": 683.3}, "rev-vdW-DF2 against r²SCAN+rVV10": {"on_each_member's_sign": {"agree": 2, "disagree": 0}, "on_each_pair's_order": {"agree": 0, "disagree": 0, "too_close_to_tell": 1}, "mean_difference": -0.36, "mean_absolute_difference_as_percent_of_the_mean_size": 16.7, "mean_absolute_difference_in_changes_between_members_as_percent_of_their_mean_size": 100.0}, "RPBE against r²SCAN+rVV10": {"on_each_member's_sign": {"agree": 2, "disagree": 0}, "on_each_pair's_order": {"agree": 0, "disagree": 1}, "mean_difference": -0.575, "mean_absolute_difference_as_percent_of_the_mean_size": 26.6, "mean_absolute_difference_in_changes_between_members_as_percent_of_their_mean_size": 1116.7}}}, {"quantity": "the saddle's energy from the gas, in eV", "methods_and_checks": ["Plane-wave PAW DFT on slabs in VASP 6.6.1, with no zero-point terms. A learned potential proposed the structures, r²SCAN+rVV10 converged them, and any other method is a single point on those. For five abstractions of H from silanes and germane by H or Br atoms in the gas, whose measured activation energies are 0.03 to 0.22 eV, r²SCAN+rVV10 and HSE06-D3(BJ) gave no barrier, and CCSD(T) on r²SCAN+rVV10's paths was 67% too low, so all missed our mark. The highest step of one atom's removal didn't predict the measured activation energies of eight whole etches of Si and SiO₂, and missed our mark. Three of those, all by halogens or their atoms, had a stage for which no path to a stable product was found, and the other five were off by 0.8 eV on average (about 80%). These checks, and any counts of repeated searches, are from calculations in our DFT code, another code. The quickest 26 of 28 steps that were searched afresh in both codes had the same sort of outcome, though in one a search found only a part of the path. Their r²SCAN+rVV10 barriers and other energies differed by a mean 0.018 eV (under 2%), and by at most 0.05 eV but for two reaction energies (0.13 and 0.28 eV), whose searches probably found different products. The other 2 weren't compared. RPBE has no dispersion term, so can put a state that dispersion binds, as it does a large adsorbed molecule, far too high. The methods' agreement is therefore also counted without it. A value “on a cluster” is a hybrid's on the slab, corrected to the named method on a cluster that is cut from it, and so isn't independent of that hybrid's."], "members": [{"member": "α-quartz SiO₂(0001) with 9.7 F per nm²; site 1; (*O)SiF₃; bond to *O (a back bond)", "note": "Its own record lists a doubt.", "r²SCAN+rVV10": 2.04, "CCSD(T) on a cluster": 2.81, "HSE06-D3(BJ)": 2.46, "rev-vdW-DF2": 1.66, "RPBE": 1.89, "ωB97M-V on a cluster": 2.6}, {"member": "α-quartz SiO₂(0001) with 9.7 geminal silanols per nm²; site 1; (*O)SiF₃; bond to *O (a back bond)", "note": "Its own record lists a doubt.", "r²SCAN+rVV10": 1.7, "CCSD(T) on a cluster": 2.04, "HSE06-D3(BJ)": 1.84, "rev-vdW-DF2": 1.43, "RPBE": 1.28, "ωB97M-V on a cluster": 1.89}], "agreement": {"margin": 0.03, "all methods but CCSD(T) on a cluster and RPBE and ωB97M-V on a cluster": {"on_each_member's_sign": {"agree": 2, "disagree": 0}, "on_each_pair's_order": {"agree": 1, "disagree": 0}}, "all methods": {"on_each_member's_sign": {"agree": 2, "disagree": 0}, "on_each_pair's_order": {"agree": 1, "disagree": 0}}, "HSE06-D3(BJ) against r²SCAN+rVV10": {"on_each_member's_sign": {"agree": 2, "disagree": 0}, "on_each_pair's_order": {"agree": 1, "disagree": 0}, "mean_difference": 0.28, "mean_absolute_difference_as_percent_of_the_mean_size": 15.0, "mean_absolute_difference_in_changes_between_members_as_percent_of_their_mean_size": 82.4}, "rev-vdW-DF2 against r²SCAN+rVV10": {"on_each_member's_sign": {"agree": 2, "disagree": 0}, "on_each_pair's_order": {"agree": 1, "disagree": 0}, "mean_difference": -0.325, "mean_absolute_difference_as_percent_of_the_mean_size": 17.4, "mean_absolute_difference_in_changes_between_members_as_percent_of_their_mean_size": 32.4}, "CCSD(T) on a cluster against r²SCAN+rVV10": {"on_each_member's_sign": {"agree": 2, "disagree": 0}, "on_each_pair's_order": {"agree": 1, "disagree": 0}, "mean_difference": 0.555, "mean_absolute_difference_as_percent_of_the_mean_size": 29.7, "mean_absolute_difference_in_changes_between_members_as_percent_of_their_mean_size": 126.5}, "RPBE against r²SCAN+rVV10": {"on_each_member's_sign": {"agree": 2, "disagree": 0}, "on_each_pair's_order": {"agree": 1, "disagree": 0}, "mean_difference": -0.285, "mean_absolute_difference_as_percent_of_the_mean_size": 15.2, "mean_absolute_difference_in_changes_between_members_as_percent_of_their_mean_size": 79.4}, "ωB97M-V on a cluster against r²SCAN+rVV10": {"on_each_member's_sign": {"agree": 2, "disagree": 0}, "on_each_pair's_order": {"agree": 1, "disagree": 0}, "mean_difference": 0.375, "mean_absolute_difference_as_percent_of_the_mean_size": 20.1, "mean_absolute_difference_in_changes_between_members_as_percent_of_their_mean_size": 108.8}}}, {"quantity": "the adsorption energy, in eV", "methods_and_checks": ["Plane-wave PAW DFT on slabs in VASP 6.6.1, with no zero-point terms. A learned potential proposed the structures, r²SCAN+rVV10 converged them, and any other method is a single point on those. For five abstractions of H from silanes and germane by H or Br atoms in the gas, whose measured activation energies are 0.03 to 0.22 eV, r²SCAN+rVV10 and HSE06-D3(BJ) gave no barrier, and CCSD(T) on r²SCAN+rVV10's paths was 67% too low, so all missed our mark. The highest step of one atom's removal didn't predict the measured activation energies of eight whole etches of Si and SiO₂, and missed our mark. Three of those, all by halogens or their atoms, had a stage for which no path to a stable product was found, and the other five were off by 0.8 eV on average (about 80%). These checks, and any counts of repeated searches, are from calculations in our DFT code, another code. The quickest 26 of 28 steps that were searched afresh in both codes had the same sort of outcome, though in one a search found only a part of the path. Their r²SCAN+rVV10 barriers and other energies differed by a mean 0.018 eV (under 2%), and by at most 0.05 eV but for two reaction energies (0.13 and 0.28 eV), whose searches probably found different products. The other 2 weren't compared. RPBE has no dispersion term, so can put a state that dispersion binds, as it does a large adsorbed molecule, far too high. The methods' agreement is therefore also counted without it. A value “on a cluster” is a hybrid's on the slab, corrected to the named method on a cluster that is cut from it, and so isn't independent of that hybrid's."], "members": [{"member": "α-quartz SiO₂(0001) with 9.7 F per nm²; site 1; (*O)SiF₃; bond to *O (a back bond)", "note": "Its own record lists a doubt.", "r²SCAN+rVV10": -0.04, "CCSD(T) on a cluster": 0.0, "HSE06-D3(BJ)": -0.01, "rev-vdW-DF2": -0.04, "RPBE": 0.03, "ωB97M-V on a cluster": 0.03}, {"member": "α-quartz SiO₂(0001) with 9.7 geminal silanols per nm²; site 1; (*O)SiF₃; bond to *O (a back bond)", "note": "Its own record lists a doubt.", "r²SCAN+rVV10": -0.11, "HSE06-D3(BJ)": -0.04, "rev-vdW-DF2": -0.09, "RPBE": 0.07}], "agreement": {"margin": 0.03, "all methods but CCSD(T) on a cluster and RPBE and ωB97M-V on a cluster": {"on_each_member's_sign": {"agree": 1, "disagree": 0, "too_close_to_tell": 1}, "on_each_pair's_order": {"agree": 0, "disagree": 0, "too_close_to_tell": 1}}, "all methods": {"on_each_member's_sign": {"agree": 0, "disagree": 1, "too_close_to_tell": 1}, "on_each_pair's_order": {"agree": 0, "disagree": 1}}, "HSE06-D3(BJ) against r²SCAN+rVV10": {"on_each_member's_sign": {"agree": 1, "disagree": 0, "too_close_to_tell": 1}, "on_each_pair's_order": {"agree": 0, "disagree": 0, "too_close_to_tell": 1}, "mean_difference": 0.05, "mean_absolute_difference_as_percent_of_the_mean_size": 66.7, "mean_absolute_difference_in_changes_between_members_as_percent_of_their_mean_size": 57.1}, "rev-vdW-DF2 against r²SCAN+rVV10": {"on_each_member's_sign": {"agree": 2, "disagree": 0}, "on_each_pair's_order": {"agree": 1, "disagree": 0}, "mean_difference": 0.01, "mean_absolute_difference_as_percent_of_the_mean_size": 13.3, "mean_absolute_difference_in_changes_between_members_as_percent_of_their_mean_size": 28.6}, "RPBE against r²SCAN+rVV10": {"on_each_member's_sign": {"agree": 0, "disagree": 1, "too_close_to_tell": 1}, "on_each_pair's_order": {"agree": 0, "disagree": 1}, "mean_difference": 0.125, "mean_absolute_difference_as_percent_of_the_mean_size": 166.7, "mean_absolute_difference_in_changes_between_members_as_percent_of_their_mean_size": 157.1}}}, {"quantity": "the reaction energy, in eV", "methods_and_checks": ["Plane-wave PAW DFT on slabs in VASP 6.6.1, with no zero-point terms. A learned potential proposed the structures, r²SCAN+rVV10 converged them, and any other method is a single point on those. For five abstractions of H from silanes and germane by H or Br atoms in the gas, whose measured activation energies are 0.03 to 0.22 eV, r²SCAN+rVV10 and HSE06-D3(BJ) gave no barrier, and CCSD(T) on r²SCAN+rVV10's paths was 67% too low, so all missed our mark. The highest step of one atom's removal didn't predict the measured activation energies of eight whole etches of Si and SiO₂, and missed our mark. Three of those, all by halogens or their atoms, had a stage for which no path to a stable product was found, and the other five were off by 0.8 eV on average (about 80%). These checks, and any counts of repeated searches, are from calculations in our DFT code, another code. The quickest 26 of 28 steps that were searched afresh in both codes had the same sort of outcome, though in one a search found only a part of the path. Their r²SCAN+rVV10 barriers and other energies differed by a mean 0.018 eV (under 2%), and by at most 0.05 eV but for two reaction energies (0.13 and 0.28 eV), whose searches probably found different products. The other 2 weren't compared. RPBE has no dispersion term, so can put a state that dispersion binds, as it does a large adsorbed molecule, far too high. The methods' agreement is therefore also counted without it. A value “on a cluster” is a hybrid's on the slab, corrected to the named method on a cluster that is cut from it, and so isn't independent of that hybrid's."], "members": [{"member": "α-quartz SiO₂(0001) with 9.7 F per nm²; site 1; (*O)SiF₃; bond to *O (a back bond)", "note": "Its own record lists a doubt.", "r²SCAN+rVV10": 2.09, "CCSD(T) on a cluster": 2.2, "HSE06-D3(BJ)": 2.1, "rev-vdW-DF2": 1.77, "RPBE": 0.99, "ωB97M-V on a cluster": 2.13}, {"member": "α-quartz SiO₂(0001) with 9.7 geminal silanols per nm²; site 1; (*O)SiF₃; bond to *O (a back bond)", "note": "Its own record lists a doubt.", "r²SCAN+rVV10": 2.08, "CCSD(T) on a cluster": 2.18, "HSE06-D3(BJ)": 2.08, "rev-vdW-DF2": 1.71, "RPBE": 0.72, "ωB97M-V on a cluster": 2.12}], "agreement": {"margin": 0.03, "all methods but CCSD(T) on a cluster and RPBE and ωB97M-V on a cluster": {"on_each_member's_sign": {"agree": 2, "disagree": 0}, "on_each_pair's_order": {"agree": 0, "disagree": 0, "too_close_to_tell": 1}}, "all methods": {"on_each_member's_sign": {"agree": 2, "disagree": 0}, "on_each_pair's_order": {"agree": 0, "disagree": 0, "too_close_to_tell": 1}}, "HSE06-D3(BJ) against r²SCAN+rVV10": {"on_each_member's_sign": {"agree": 2, "disagree": 0}, "on_each_pair's_order": {"agree": 0, "disagree": 0, "too_close_to_tell": 1}, "mean_difference": 0.005, "mean_absolute_difference_as_percent_of_the_mean_size": 0.2, "mean_absolute_difference_in_changes_between_members_as_percent_of_their_mean_size": null}, "rev-vdW-DF2 against r²SCAN+rVV10": {"on_each_member's_sign": {"agree": 2, "disagree": 0}, "on_each_pair's_order": {"agree": 0, "disagree": 0, "too_close_to_tell": 1}, "mean_difference": -0.345, "mean_absolute_difference_as_percent_of_the_mean_size": 16.5, "mean_absolute_difference_in_changes_between_members_as_percent_of_their_mean_size": null}, "CCSD(T) on a cluster against r²SCAN+rVV10": {"on_each_member's_sign": {"agree": 2, "disagree": 0}, "on_each_pair's_order": {"agree": 0, "disagree": 0, "too_close_to_tell": 1}, "mean_difference": 0.105, "mean_absolute_difference_as_percent_of_the_mean_size": 5.0, "mean_absolute_difference_in_changes_between_members_as_percent_of_their_mean_size": null}, "RPBE against r²SCAN+rVV10": {"on_each_member's_sign": {"agree": 2, "disagree": 0}, "on_each_pair's_order": {"agree": 0, "disagree": 0, "too_close_to_tell": 1}, "mean_difference": -1.23, "mean_absolute_difference_as_percent_of_the_mean_size": 59.0, "mean_absolute_difference_in_changes_between_members_as_percent_of_their_mean_size": null}, "ωB97M-V on a cluster against r²SCAN+rVV10": {"on_each_member's_sign": {"agree": 2, "disagree": 0}, "on_each_pair's_order": {"agree": 0, "disagree": 0, "too_close_to_tell": 1}, "mean_difference": 0.04, "mean_absolute_difference_as_percent_of_the_mean_size": 1.9, "mean_absolute_difference_in_changes_between_members_as_percent_of_their_mean_size": null}}}]}